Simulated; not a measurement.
{"formula": "Rb2Cu2TiS4", "space_group": "P4_2/mcm", "property": "relaxed structure and ground state", "method": {"name": "r²SCAN0", "program": "dft", "in_general": "The crystal is relaxed with density functional theory in a plane-wave PAW code, using r²SCAN0, a hybrid of r²SCAN with a quarter of exact exchange, with spin. DFT starts from a learned potential's guess (PET-MAD or PET-OMat) where that lies near the starting structure, and from the starting structure too where the guess goes far. A few collinear magnetic orders are tried wherever a moment survives, and the relaxation keeps the starting symmetry unless such an order lowers it. All this is at 0 K, for perfectly ordered crystals, without zero-point energy, spin–orbit coupling, a Hubbard U or long-range dispersion forces. Here r²SCAN relaxes each crystal first and searches its magnetic orders. r²SCAN0 then relaxes it again on a coarser k-mesh, and its energy is corrected to the usual mesh by the change that r²SCAN shows between the two. In HSE06, where we tested it, that leaves an error of about 2 meV per atom in an insulator, and up to 20 in a metal. Where both functionals give a crystal no moments and a gap of over 0.15 eV, and r²SCAN shows that the coarser mesh displaces its structure, that is corrected in the same way.", "caveats": ["r²SCAN0 is meant for wide gaps. In our tests, those that it put under 5 eV were 0.8 eV too wide on average."]}, "structure": {"cell": {"a": 5.62, "c": 13.236}, "sites": [["Rb", "4i", 0.2625, 0.2625, 0], ["Cu", "4e", 0, 0.5, 0.25], ["Ti", "2b", 0, 0, 0.25], ["S", "8o", 0.2343, 0.2343, 0.3463]], "relaxed_in": "r²SCAN0", "starting_structure": "a measured one from the Crystallography Open Database", "before_relaxation": {"space_group": "P4_2/mcm", "cell": {"a": 5.605, "c": 13.154}, "sites": [["Rb", "4i", 0.2631, 0.2631, 0], ["Cu", "4e", 0, 0.5, 0.25], ["Ti", "2b", 0, 0, 0.25], ["S", "8o", 0.2368, 0.2368, 0.348]]}}, "values": {"volume_Å3_per_atom": 23.22, "density_g_per_cm3": 3.77, "band_gap_eV": 3.47, "least_direct_gap_eV": 3.97, "magnetic_order": "none"}, "measured": ["Measured at 153 K: a = 5.605 Å and c = 13.154 Å (Huang and Ibers, Inorganic Chemistry, 2001; COD 4319681). The relaxed volume is 1.2% larger. In the measured cell, the relaxed fractional coordinates put every atom within 0.03 Å of its measured place."], "notes_on_the_results": {"notes": ["Relaxed Rb₂Cu₂TiS₄: space group P4_2/mcm, 18 atoms in the primitive cell, 23.22 Å³ per atom, 3.77 g/cm³", "Neighbours: Rb has 8 S (4 at 3.46 and 4 at 3.49 Å) [RbS₈ cube]. Cu has 4 S at 2.36 Å and 2 Ti at 2.81 Å [CuS₄ tetrahedron, angles 102 to 115°]. Ti has 4 S at 2.26 Å and 4 Cu at 2.81 Å [TiS₄ tetrahedron]. S has 1 Ti at 2.26 Å, 2 Cu at 2.36 Å and 4 Rb (2 at 3.46 and 2 at 3.49 Å). The shortest Rb–Rb distance is 3.77 Å, Rb–Cu 3.86 Å, Rb–Ti 3.91 Å and Cu–Cu 3.97 Å.", "Formation energy: −1.331 eV per atom, from bcc Rb (space group Im-3m), fcc Cu (space group Fm-3m), ω-Ti (space group P6/mmm; r²SCAN0 puts this form 25 meV per atom lower than hcp Ti) and orthorhombic S₈ (space group Fddd).", "Magnetism: no moments.", "r²SCAN had relaxed the crystal to 23.09 Å³ per atom.", "Band gap (r²SCAN0): 3.47 eV, indirect, from M to Γ. The least direct gap is 3.97 eV, at X. On this structure r²SCAN's gap is 1.82 eV, and its least direct gap is 2.16 eV. r²SCAN0 is meant for wide gaps. In our tests, those that it put under 5 eV were 0.8 eV too wide on average."]}, "run_times": {"this_calculation": ["r²SCAN single point, 4 runs (18 atoms): from 7 s (16 k-points) to 18 s (32 k-points, spin-polarised) on 4 vCPUs (AMD EPYC), summing to 53 s.", "r²SCAN relaxation (18 atoms, 32 k-points, 4 steps): 15 s on 4 vCPUs (AMD EPYC).", "r²SCAN0 relaxation (18 atoms, 16 k-points, 4 steps): 55 s on 16 vCPUs (AMD EPYC).", "r²SCAN single point with band energies, 3 runs (18 atoms, 32 k-points): from 10 s (bands at 6 k-points) to 17 s (bands at 25 k-points) on 4 vCPUs (AMD EPYC), summing to 37 s.", "r²SCAN0 single point with band energies (18 atoms, 32 k-points, bands at 1 k-point): 41 s on 16 vCPUs (Intel Xeon).", "Together these used 33 vCPU-minutes."]}}